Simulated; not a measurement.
{"formula": "Gd", "space_group": "R-3m", "property": "Mössbauer parameters", "of": {"nucleus": "155Gd"}, "method": {"name": "r²SCAN", "program": "dft", "known_error": "In our tests its isomer shifts missed 17 measured ones by 0.02 mm/s on average, of a range of 0.7."}, "notes": ["The parameters are for atoms at rest. Velocities are for the γ ray of 86.5 keV. The coupling is eQVzz, for the ground level's tabulated quadrupole moment Q of +1270 mb (Stone, IAEA, INDC(NDS)-0833, 2021). A site's number counts its element's sites in the structure's order.", "The isomer shift is against a source in SmPd₃, from the density at the nucleus by a straight line that is fitted to the measured shifts of 17 sites. Thirteen of those sites are in closely related silicides, and none is in an oxide. In our tests on three metals, Vzz was 0.4 to 1.6 times the measured one.", "Spin–orbit coupling is left out, which can move the gradients at and beside Gd. In our tests it moved some heavy elements' by next to nothing, and Bi's in Bi₂Se₃ by over half.", "The gradients are those of the magnetic state, whose order, uneven filling of the orbitals or slight distortion can give a site a gradient or an asymmetry that the structure's symmetry forbids.", "The remaining notes are on the crystal's structure and ground state.", "A real form can lie above another if it is made at high pressure or temperature. DFT can also misrank two forms, as r²SCAN puts rutile above anatase, and hcp Co above bcc.", "r²SCAN can choose the wrong magnetic order in a metal."], "caution": "The crystal's structure or ground state is in some doubt; see the notes after the results.", "structure": {"cell": {"a": 3.665, "c": 26.536}, "sites": [["Gd", "3a", 0, 0, 0], ["Gd", "6c", 0, 0, 0.2231]], "relaxed_in": "r²SCAN", "starting_structure": "a calculated one from the Materials Project"}, "values": {"sites": {"Gd1": {"isomer_shift_mm_per_s": 0.09, "quadrupole_coupling_mm_per_s": 2.92, "Vzz_1e21_V_per_m2": 6.64, "asymmetry": 0, "Vzz_axis": "along c"}, "Gd2": {"isomer_shift_mm_per_s": 0.05, "quadrupole_coupling_mm_per_s": 0.88, "Vzz_1e21_V_per_m2": 1.99, "asymmetry": 0, "Vzz_axis": "along c"}}, "mean_isomer_shift_mm_per_s": 0.06}, "ground_state": {"method": "r²SCAN", "program": "dft", "energy_above_hull_meV_per_atom": 21, "magnetic_order": "antiferromagnetic"}, "notes_on_the_results": {"notes": ["No hyperfine field is given, since in our tests at Eu and Gd its contact part was 3 to 8 times the whole measured field.", "The remaining notes are on the crystal's structure and ground state.", "Another structure of this formula, a measured one (COD 9010991) in space group P6_3/mmc, lies 21 meV per atom below the crystal.", "A non-collinear magnetic order, of which none was calculated, is likely to be lower."]}, "run_times": {"this_property": ["r²SCAN single point with electric field gradients, 2 runs (6 atoms, spin-polarised): 43 s (1,323 k-points) and 1.8 min (1,936 k-points) on 16 vCPUs (AMD EPYC)."]}}